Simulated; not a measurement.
{"material": "Si₀.₂₁₈₇₅Ge₀.₇₈₁₂₅/Ge on Ge(001)", "family": "junctions of silicon, germanium and tin", "design": {"substrate": "Ge", "face": "001", "first": "Si0.21875Ge0.78125", "second": "Ge"}, "junction": "Si₀.₂₁₈₇₅Ge₀.₇₈₁₂₅/Ge on Ge(001)", "substrate": "Ge", "face": "001", "method": "VASP. Each layer is strained to the substrate's lattice and relaxed in r²SCAN+rVV10. Its band edges are HSE06's, plus the shift that spin–orbit coupling gives the valence edge in r²SCAN. A superlattice of the two, relaxed in r²SCAN, lines them up. An alloy's conduction edge is the centre of its lowest unfolded valley. Its valence edge comes from the centre of its cell's three top levels, split again by the standard three-band formula, with its parents' calculated splitting under this strain and the cell's own strength of spin–orbit coupling.", "check_against_measurements": {"summary": "Against 19 measured junctions on (001), the barrier for holes missed by 0.10 eV on average, which passed narrowly. Most were measured by only one laboratory each, 17 have pure silicon as one side, and only three differ in tin, by up to 10%. The four barriers for electrons all join silicon to alloys with at most 35% germanium, so those in germanium-rich or tin alloys are unchecked, as are junctions of germanium with its tin alloys, the (110) face and the gaps.", "properties": {"barrier for holes": {"bar": "met", "least_change_taken_as_resolved": "0.2 eV"}, "barrier for electrons": {"bar": "missed, with only four measured junctions against the six needed, though those were 0.05 eV off on average", "least_change_taken_as_resolved": "0.2 eV"}}}, "limits": "The atoms are at rest and the interfaces abrupt. Each layer is taken as coherent and uniform, whether or not it could be grown so. This method's gaps are mostly too small, by up to about 0.3 eV in cubic III–V compounds, 0.5 in cubic II–VI ones and 0.9 in ZnO, so it can close a narrow gap that is really open. Against the centre of the top levels in cells of 256 atoms, in r²SCAN without spin–orbit coupling, an alloy's valence edge was mostly within 0.04 eV, but up to 0.12 too low in alloys of very unlike anions, whose highest, partly localised level lay up to 0.18 above it. The small cell also mixes the valleys, so the conduction edge can lie 0.3 eV above the cell's lowest level, and is then uncertain by about 0.1.", "definition": "A barrier is the step in energy that a carrier meets in passing from the first layer into the second, as the mean of the superlattice's two interfaces. For electrons it is the second layer's conduction edge less the first's, and for holes the first layer's valence edge less the second's.", "barriers_eV": {"HSE06": {"electrons": 0.039, "holes": -0.091}, "HSE06 with spin–orbit coupling": {"electrons": 0.039, "holes": -0.136}}, "alignment_as_calculated": "of type II, with electrons in the first layer and holes in the second, whose edges lie 0.68 eV apart, though its smaller barrier is near enough to zero for the method's error to change the type", "first_layer": {"material": "Si0.21875Ge0.78125", "cell": "one special quasirandom structure of 32 atoms", "unstrained_a_by_Vegards_law_A": 5.602, "mean_strain_in_plane_percent": 0.86, "strain_along_growth_axis_percent": -0.77, "mean_tensile_stress_in_plane_GPa": 1.4, "mean_bond_lengths_A": {"Ge–Ge": 2.451, "Si–Ge": 2.41, "Si–Si": 2.38}, "band_gap_eV": {"HSE06": 0.864, "HSE06 with spin–orbit coupling": 0.813}, "HSE06_valleys_above_conduction_edge_eV": {"Δ": [0.16, 0.16, 0.0], "L": [0.11, 0.1, 0.1, 0.08], "X": [0.28, 0.3, 0.12], "Γ": [0.53]}, "splitting_of_top_two_valence_bands_from_its_parents_under_this_strain_eV": 0.085, "small_cells_own_highest_level_above_the_valence_edge_eV": 0.002, "structure_before_relaxing": {"cell_A": [[7.99, 0.0, 0.0], [0.0, 7.99, 0.0], [0.0, 0.0, 11.114]], "symbols": ["Ge", "Si", "Ge", "Si", "Ge", "Si", "Ge", "Si", "Ge", "Ge", "Si", "Ge", "Ge", "Ge", "Ge", "Ge", "Si", "Si", "Ge", "Ge", "Ge", "Ge", "Ge", "Ge", "Ge", "Ge", "Ge", "Ge", "Ge", "Ge", "Ge", "Ge"], "positions_A": [[0.0, 0.0, 0.695], [1.998, 0.0, 2.084], [1.998, 1.998, 3.473], [0.0, 1.998, 4.863], [0.0, 0.0, 6.252], [1.998, 0.0, 7.641], [1.998, 1.998, 9.031], [0.0, 1.998, 10.42], [0.0, 3.995, 0.695], [1.998, 3.995, 2.084], [1.998, 5.993, 3.473], [0.0, 5.993, 4.863], [0.0, 3.995, 6.252], [1.998, 3.995, 7.641], [1.998, 5.993, 9.031], [0.0, 5.993, 10.42], [3.995, 0.0, 0.695], [5.993, 0.0, 2.084], [5.993, 1.998, 3.473], [3.995, 1.998, 4.863], [3.995, 0.0, 6.252], [5.993, 0.0, 7.641], [5.993, 1.998, 9.031], [3.995, 1.998, 10.42], [3.995, 3.995, 0.695], [5.993, 3.995, 2.084], [5.993, 5.993, 3.473], [3.995, 5.993, 4.863], [3.995, 3.995, 6.252], [5.993, 3.995, 7.641], [5.993, 5.993, 9.031], [3.995, 5.993, 10.42]]}, "structure_after_relaxing": {"cell_A": [[7.99, 0.0, 0.0], [0.0, 7.99, 0.0], [0.0, 0.0, 11.118]], "symbols": ["Ge", "Si", "Ge", "Si", "Ge", "Si", "Ge", "Si", "Ge", "Ge", "Si", "Ge", "Ge", "Ge", "Ge", "Ge", "Si", "Si", "Ge", "Ge", "Ge", "Ge", "Ge", "Ge", "Ge", "Ge", "Ge", "Ge", "Ge", "Ge", "Ge", "Ge"], "positions_A": [[0.004, 0.022, 0.723], [2.015, -0.017, 2.085], [1.975, 1.966, 3.469], [0.005, 1.981, 4.851], [0.032, 0.024, 6.248], [1.989, 0.009, 7.644], [1.974, 1.962, 9.047], [0.008, 1.984, 10.436], [0.01, 3.972, 0.671], [1.989, 4.015, 2.107], [1.997, 6.024, 3.442], [0.03, 6.011, 4.829], [0.005, 3.972, 6.211], [1.993, 3.986, 7.649], [1.997, 6.027, 9.016], [0.004, 6.005, 10.428], [3.992, 0.001, 0.75], [5.975, 0.007, 2.064], [6.016, 1.96, 3.475], [3.991, 1.986, 4.859], [3.964, 0.002, 6.278], [6.002, 0.005, 7.638], [6.016, 1.989, 9.069], [3.986, 1.959, 10.459], [3.986, 3.994, 0.701], [6.002, 3.986, 2.084], [5.993, 6.027, 3.445], [3.964, 6.007, 4.836], [3.99, 3.995, 6.241], [5.997, 3.99, 7.643], [5.993, 6.001, 9.039], [3.991, 6.031, 10.451]]}}, "second_layer": {"material": "Ge", "cell": "four atoms", "unstrained_a_by_Vegards_law_A": 5.65, "mean_strain_in_plane_percent": 0.0, "strain_along_growth_axis_percent": 0.0, "mean_tensile_stress_in_plane_GPa": -0.0, "mean_bond_lengths_A": {"Ge–Ge": 2.447}, "band_gap_eV": {"HSE06": 0.812, "HSE06 with spin–orbit coupling": 0.716}, "HSE06_valleys_above_conduction_edge_eV": {"L": [-0.0, -0.0, 0.0, 0.0], "Γ": [0.09], "Δ": [0.24, 0.24, 0.24], "X": [0.44, 0.44, 0.44]}, "r2SCAN_splitting_of_top_two_valence_bands_eV": 0.0, "structure_before_relaxing": {"cell_A": [[3.995, 0.0, 0.0], [0.0, 3.995, 0.0], [0.0, 0.0, 5.65]], "symbols": ["Ge", "Ge", "Ge", "Ge"], "positions_A": [[0.0, 0.0, 0.706], [1.998, 0.0, 2.119], [1.998, 1.998, 3.531], [0.0, 1.998, 4.944]]}, "structure_after_relaxing": {"cell_A": [[3.995, 0.0, 0.0], [0.0, 3.995, 0.0], [0.0, 0.0, 5.65]], "symbols": ["Ge", "Ge", "Ge", "Ge"], "positions_A": [[0.0, 0.0, 0.706], [1.998, 0.0, 2.119], [1.998, 1.998, 3.531], [0.0, 1.998, 4.944]]}}, "superlattice_before_relaxing": {"cell_A": [[7.99, 0.0, 0.0], [0.0, 7.99, 0.0], [0.0, 0.0, 33.627]], "symbols": ["Ge", "Si", "Ge", "Si", "Ge", "Si", "Ge", "Si", "Ge", "Ge", "Si", "Ge", "Ge", "Ge", "Ge", "Ge", "Si", "Si", "Ge", "Ge", "Ge", "Ge", "Ge", "Ge", "Ge", "Ge", "Ge", "Ge", "Ge", "Ge", "Ge", "Ge", "Ge", "Si", "Ge", "Si", "Ge", "Ge", "Si", "Ge", "Si", "Si", "Ge", "Ge", "Ge", "Ge", "Ge", "Ge", "Ge", "Ge", "Ge", "Ge", "Ge", "Ge", "Ge", "Ge", "Ge", "Ge", "Ge", "Ge", "Ge", "Ge", "Ge", "Ge", "Ge", "Ge", "Ge", "Ge", "Ge", "Ge", "Ge", "Ge", "Ge", "Ge", "Ge", "Ge", "Ge", "Ge", "Ge", "Ge", "Ge", "Ge", "Ge", "Ge", "Ge", "Ge", "Ge", "Ge", "Ge", "Ge", "Ge", "Ge", "Ge", "Ge", "Ge", "Ge"], "positions_A": [[0.004, 0.022, 0.723], [2.015, 7.973, 2.085], [1.975, 1.966, 3.469], [0.005, 1.981, 4.851], [0.032, 0.024, 6.248], [1.989, 0.009, 7.644], [1.974, 1.962, 9.047], [0.008, 1.984, 10.436], [0.01, 3.972, 0.671], [1.989, 4.015, 2.107], [1.997, 6.024, 3.442], [0.03, 6.011, 4.829], [0.005, 3.972, 6.211], [1.993, 3.986, 7.649], [1.997, 6.027, 9.016], [0.004, 6.005, 10.428], [3.992, 0.001, 0.75], [5.975, 0.007, 2.064], [6.016, 1.96, 3.475], [3.991, 1.986, 4.859], [3.964, 0.002, 6.278], [6.002, 0.005, 7.638], [6.016, 1.989, 9.069], [3.986, 1.959, 10.459], [3.986, 3.994, 0.701], [6.002, 3.986, 2.084], [5.993, 6.027, 3.445], [3.964, 6.007, 4.836], [3.99, 3.995, 6.241], [5.997, 3.99, 7.643], [5.993, 6.001, 9.039], [3.991, 6.031, 10.451], [0.004, 0.022, 11.841], [2.015, 7.973, 13.203], [1.975, 1.966, 14.586], [0.005, 1.981, 15.969], [0.01, 3.972, 11.789], [1.989, 4.015, 13.225], [1.997, 6.024, 14.56], [0.03, 6.011, 15.947], [3.992, 0.001, 11.868], [5.975, 0.007, 13.182], [6.016, 1.96, 14.593], [3.991, 1.986, 15.977], [3.986, 3.994, 11.819], [6.002, 3.986, 13.202], [5.993, 6.027, 14.563], [3.964, 6.007, 15.954], [7.99, 7.99, 17.383], [1.998, 7.99, 18.796], [1.998, 1.998, 20.208], [7.99, 1.998, 21.621], [7.99, 7.99, 23.033], [1.998, 7.99, 24.446], [1.998, 1.998, 25.858], [7.99, 1.998, 27.271], [7.99, 7.99, 28.683], [1.998, 7.99, 30.096], [1.998, 1.998, 31.508], [7.99, 1.998, 32.921], [7.99, 3.995, 17.383], [1.998, 3.995, 18.796], [1.998, 5.993, 20.208], [7.99, 5.993, 21.621], [7.99, 3.995, 23.033], [1.998, 3.995, 24.446], [1.998, 5.993, 25.858], [7.99, 5.993, 27.271], [7.99, 3.995, 28.683], [1.998, 3.995, 30.096], [1.998, 5.993, 31.508], [7.99, 5.993, 32.921], [3.995, 7.99, 17.383], [5.993, 7.99, 18.796], [5.993, 1.998, 20.208], [3.995, 1.998, 21.621], [3.995, 7.99, 23.033], [5.993, 7.99, 24.446], [5.993, 1.998, 25.858], [3.995, 1.998, 27.271], [3.995, 7.99, 28.683], [5.993, 7.99, 30.096], [5.993, 1.998, 31.508], [3.995, 1.998, 32.921], [3.995, 3.995, 17.383], [5.993, 3.995, 18.796], [5.993, 5.993, 20.208], [3.995, 5.993, 21.621], [3.995, 3.995, 23.033], [5.993, 3.995, 24.446], [5.993, 5.993, 25.858], [3.995, 5.993, 27.271], [3.995, 3.995, 28.683], [5.993, 3.995, 30.096], [5.993, 5.993, 31.508], [3.995, 5.993, 32.921]]}, "superlattice_after_relaxing": {"cell_A": [[7.99, 0.0, 0.0], [0.0, 7.99, 0.0], [0.0, 0.0, 33.627]], "symbols": ["Ge", "Si", "Ge", "Si", "Ge", "Si", "Ge", "Si", "Ge", "Ge", "Si", "Ge", "Ge", "Ge", "Ge", "Ge", "Si", "Si", "Ge", "Ge", "Ge", "Ge", "Ge", "Ge", "Ge", "Ge", "Ge", "Ge", "Ge", "Ge", "Ge", "Ge", "Ge", "Si", "Ge", "Si", "Ge", "Ge", "Si", "Ge", "Si", "Si", "Ge", "Ge", "Ge", "Ge", "Ge", "Ge", "Ge", "Ge", "Ge", "Ge", "Ge", "Ge", "Ge", "Ge", "Ge", "Ge", "Ge", "Ge", "Ge", "Ge", "Ge", "Ge", "Ge", "Ge", "Ge", "Ge", "Ge", "Ge", "Ge", "Ge", "Ge", "Ge", "Ge", "Ge", "Ge", "Ge", "Ge", "Ge", "Ge", "Ge", "Ge", "Ge", "Ge", "Ge", "Ge", "Ge", "Ge", "Ge", "Ge", "Ge", "Ge", "Ge", "Ge", "Ge"], "positions_A": [[0.005, -0.007, 0.729], [2.02, 7.968, 2.081], [1.974, 1.966, 3.46], [0.006, 1.981, 4.847], [0.033, 0.026, 6.245], [1.989, 0.01, 7.645], [1.972, 1.961, 9.048], [0.01, 1.983, 10.438], [0.004, 4.001, 0.681], [1.994, 4.02, 2.101], [2.004, 6.025, 3.442], [0.032, 6.012, 4.824], [0.005, 3.973, 6.208], [1.992, 3.986, 7.649], [1.996, 6.029, 9.016], [0.006, 6.007, 10.431], [3.991, 0.001, 0.738], [5.971, 0.003, 2.059], [6.017, 1.958, 3.47], [3.99, 1.986, 4.854], [3.963, 0.005, 6.28], [6.003, 0.006, 7.639], [6.017, 1.989, 9.073], [3.985, 1.958, 10.462], [3.993, 3.993, 0.693], [5.998, 3.991, 2.089], [5.986, 6.031, 3.45], [3.963, 6.008, 4.843], [3.991, 3.994, 6.243], [5.999, 3.989, 7.644], [5.993, 6.001, 9.041], [3.989, 6.033, 10.454], [0.004, 0.025, 11.846], [2.016, 7.974, 13.209], [1.975, 1.964, 14.599], [-0.0, 1.982, 15.976], [0.012, 3.971, 11.79], [1.988, 4.014, 13.234], [1.995, 6.027, 14.564], [0.027, 6.011, 15.951], [3.991, 0.001, 11.873], [5.974, 0.008, 13.186], [6.015, 1.965, 14.594], [3.995, 1.989, 15.988], [3.983, 3.994, 11.822], [6.002, 3.986, 13.197], [5.995, 6.024, 14.559], [3.967, 6.004, 15.95], [7.994, 8.015, 17.369], [1.992, 7.994, 18.797], [1.997, 2.002, 20.205], [7.987, 2.0, 21.614], [7.989, 7.991, 23.028], [1.997, 7.99, 24.443], [1.997, 1.999, 25.858], [7.99, 2.001, 27.276], [7.99, 7.99, 28.683], [2.0, 7.989, 30.091], [2.004, 1.984, 31.515], [7.997, 1.985, 32.924], [7.995, 3.973, 17.334], [1.989, 3.991, 18.778], [1.989, 5.988, 20.197], [7.99, 5.99, 21.619], [7.989, 3.994, 23.031], [1.998, 3.995, 24.442], [1.997, 5.99, 25.859], [7.99, 5.988, 27.277], [7.99, 3.994, 28.705], [2.006, 3.995, 30.115], [2.007, 6.004, 31.518], [7.989, 6.004, 32.913], [3.991, 7.983, 17.392], [5.998, 7.987, 18.788], [5.993, 2.002, 20.191], [3.998, 2.0, 21.612], [3.996, 7.988, 23.024], [5.993, 7.989, 24.444], [5.993, 1.999, 25.858], [3.995, 1.999, 27.271], [3.996, 7.99, 28.679], [5.991, 7.992, 30.094], [5.986, 1.984, 31.527], [3.989, 1.958, 32.951], [3.99, 4.004, 17.37], [6.0, 3.999, 18.767], [6.001, 5.988, 20.196], [3.995, 5.989, 21.605], [3.996, 3.996, 23.027], [5.992, 3.995, 24.443], [5.994, 5.99, 25.859], [3.996, 5.989, 27.272], [3.996, 3.993, 28.69], [5.985, 3.992, 30.119], [5.984, 6.005, 31.517], [3.997, 6.03, 32.952]]}, "run_times": ["r²SCAN+rVV10 relaxation of a strained layer in VASP, 2 runs (4 to 32 atoms): 76 to 1,941 s each on 16 vCPUs (AMD EPYC, Intel Xeon).", "r²SCAN and HSE06 levels of a strained layer in VASP, 2 runs (4 to 32 atoms): 237 to 2,188 s each on 16 vCPUs (AMD EPYC, Intel Xeon).", "r²SCAN levels of a strained layer, without and with spin–orbit coupling, in VASP, 2 runs (4 to 32 atoms): 44 to 954 s each on 16 vCPUs (AMD EPYC).", "r²SCAN relaxation of the superlattice in VASP (96 atoms): 1,112 s on 60 vCPUs (AMD EPYC)."]}